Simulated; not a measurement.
{"formula": "TlAgO(SeO4)", "space_group": "C2/c", "property": "refractive index and optical absorption", "method": {"name": "r²SCAN by independent particles, moved to HSE06's gap, without excitons, local fields, phonons or spin–orbit coupling", "program": "dft", "known_error": "In our tests on 54 crystals with direct gaps over 1.2 eV, it missed the refractive index measured below the gap by 3% on average, while Abbe numbers were about a quarter too high, and absorption near the edge was often only half the measured."}, "notes": ["The onsets share the error of HSE06's gap. In our tests on 80 compounds of Cu or Ag, HSE06 missed the measured gap by 0.35 eV on average, and was usually too narrow.", "The remaining notes are on the crystal's structure and ground state.", "r²SCAN puts Cu's and Ag's filled d levels too high, so such a compound's gap is typically 0.8 to 1.5 eV too narrow, and can close."], "caution": "Some of these results are doubtful; see the notes after them.", "values": {"refractive_index_at_long_wavelengths": 2.0, "electronic_permittivity": 4.0, "refractive_index_at_589_nm": 2.14, "refractive_index_at_589_nm_by_polarisation": {"perpendicular to the bc plane": 1.95, "along c": 2.13, "along b": 2.31}, "birefringence_at_long_wavelengths": 0.164, "birefringence_at_589_nm": 0.359, "abbe_number": null, "onset_of_direct_absorption_at_1_per_μm_eV": 2.13, "onset_above_band_gap_eV": 0.17, "onset_of_direct_absorption_at_10_per_μm_eV": 4.15, "direct_absorption_at_589_nm_per_μm": 0.8, "efficiency_of_an_ideal_solar_cell_0.5_μm_thick_by_direct_absorption_percent": 16.7}, "structure": {"cell": {"a": 7.431, "b": 9.561, "c": 7.214, "beta": 113}, "sites": [["Tl", "4a", 0, 0, 0], ["Ag", "4e", 0, 0.3334, 0.25], ["Se", "4e", 0, 0.6666, 0.25], ["O", "4e", 0, 0.0976, 0.25], ["O", "8f", 0.1114, 0.2338, 0.6401], ["O", "8f", 0.157, 0.4373, 0.9206]], "relaxed_in": "r²SCAN", "starting_structure": "a calculated one from the Alexandria database"}, "ground_state": {"method": "r²SCAN", "program": "dft", "energy_above_hull_meV_per_atom": 9, "magnetic_order": "none"}, "notes_on_the_results": {"notes": ["Every transition is moved up by 1.16 eV, which makes the least direct gap 2.04 eV, as in HSE06. The band gap in HSE06 is 1.96 eV, and without phonons nothing is absorbed between the two.", "The transition across r²SCAN's least direct gap, at Γ, is weak: its Kane energy 2|p|²/m is 0.20 eV, as a mean over polarisations. That is summed over the 2 transitions within about 0.03 eV of the lowest. The first transition at that point whose mean Kane energy is 1 eV or more lies 2.21 eV higher.", "Some polarisation reaches 1 per μm at 2.07 eV, and at 2.89 eV all of them do, a spread of 0.82 eV. The first polarisation lies along b and the last at 10° from a, 90° apart.", "Up to 9 eV, the mean ε₂, smoothed by 0.1 eV, has peaks of 2.8 at 5.9 eV, 2.9 at 7.4 eV and 3.5 at 8.4 eV.", "Light of 589 nm lies above the direct gap, so the index there is the real part of a complex one, which we haven't tested and which can change fast with the wavelength. The mean index rises by 0.0388 from 656 to 486 nm, for an Abbe number of 29.2, which doesn't count, since the crystal absorbs at or near those wavelengths.", "Sunlight (AM1.5G) offers 15.5 mA/cm² above the band gap of 1.96 eV, of which a film 500 nm thick on a mirror, with no reflection at its front, absorbs 11.0 by direct transitions. With only the radiative loss of a perfect absorber with that gap, a film's efficiency would be 16.7%. That is as uncertain as the absorption near the edge.", "The shift exceeds the gap that it corrects, so the strength of the absorption near the edge is uncertain. Local fields, which are strong in a molecule or a molecular ion, would lower the index most along its bonds, and can halve the birefringence. If p, d or f levels of Tl form a band edge, spin–orbit coupling mixes them, which can brighten a weak or forbidden transition, though not one that parity forbids, and can shrink the spread between polarisations.", "Spin–orbit coupling, which is left out, narrows the least direct gap by 0.05 eV, and may move the onsets by as much."]}, "run_times": {"this_property": ["HSE06 single point with band energies (16 atoms, 84 k-points, bands at 5 k-points): 33 s on 16 vCPUs (AMD EPYC).", "r²SCAN single point with independent-particle optics (16 atoms, 144 k-points, 72-point k-mesh for the optics, 128 bands, k·p interpolation between the k-points): 75 s on 4 vCPUs (AMD EPYC).", "r²SCAN single point with independent-particle optics (16 atoms, 144 k-points, 1 k-point for the optics, 22 empty bands): 56 s on 4 vCPUs (Intel Xeon).", "Together these used 18 vCPU-minutes."]}}